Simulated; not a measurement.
{"formula": "NbCoNiZn", "space_group": "F-43m", "property": "Bader charges", "method": {"name": "r²SCAN, with Bader's analysis of the density", "program": "our DFT code", "known_error": "In our tests on over 100 crystals, our DFT code's and VASP's mean charges of an element differed by 0.01 e in the median, and by about 0.3 e at most, in perchlorates, where our DFT code's match a calculation with all the electrons."}, "notes": ["A Bader charge is not an oxidation state: in a salt it's usually smaller, and in an alloy it also counts how the atoms share the space.", "Our own script averages the atoms' charges, and gives any maximum of the density on a bond between two like atoms of a non-metal or metalloid to those atoms.", "Electrons between the atoms, as in an electride, count as an atom's unless the density has a maximum there.", "The remaining notes are on the crystal's structure and ground state.", "r²SCAN puts the magnetic metals Cr, Fe and Co too low in energy beside many of their compounds, so one that has been made can seem unstable, most of all where that element is among its competing phases.", "r²SCAN can give a metal moments that are too large, or that the real one lacks, and can choose the wrong order."], "caution": "The crystal's structure or ground state is in some doubt; see the notes after the results.", "structure": {"cell": {"a": 5.93}, "sites": [["Nb", "4a", 0, 0, 0], ["Co", "4c", 0.25, 0.25, 0.25], ["Ni", "4d", 0.75, 0.75, 0.75], ["Zn", "4b", 0.5, 0.5, 0.5]], "relaxed_in": "r²SCAN", "starting_structure": "a calculated one from the Alexandria database"}, "values": {"mean_charges_e": {"Nb": 1.11, "Co": -0.45, "Ni": -0.66, "Zn": 0.0}, "mean_basin_volumes_Å3": {"Nb": 13.4, "Co": 13.1, "Ni": 13.4, "Zn": 12.2}}, "ground_state": {"method": "r²SCAN", "program": "our DFT code", "energy_above_hull_meV_per_atom": 5, "magnetic_order": "ferromagnetic"}, "notes_on_the_results": {"notes": ["The remaining notes are on the crystal's structure and ground state.", "The crystal's relaxation moved far from the starting structure.", "The crystal's relaxation began in space group I-4m2 with 4 atoms in the primitive cell, and ended within 0.03 Å of the higher symmetry of space group F-43m."]}, "run_times": {"this_property": ["Our DFT code, r²SCAN single point with Bader charges (4 atoms, 16×16×16 k-mesh, spin-polarised): 47 s on 4 vCPUs (AMD EPYC)."]}}